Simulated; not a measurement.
{"material": "amorphous Zr₇₆Y₂₄ oxide", "family": "amorphous high-κ oxides", "design": {"base": "Zr", "second": "Y", "second_percent": 24, "third": null, "third_percent": 0, "fourth": null, "fourth_percent": 0, "nitrogen": 0}, "nominal_atomic_percent": {"O": 65.28, "Y": 8.33, "Zr": 26.39}, "method": "One cell of this glass, which learned potentials quenched from the melt and DFT then relaxed. One cell's values scatter about the glass's. Springs kept the hot anions from pairing. So fast a quench leaves more disorder than a real glass has, and the composition may really crystallise or unmix. VASP then calculated the cells in r²SCAN+rVV10 at one k-point, without spin. A cell counts as relaxed if no force is over 0.15 eV/Å. A learned potential proposes how the ions follow a strain or a field, and directions in which it slides are pinned. That can leave one cell's modulus a fifth too high. The moduli are Voigt's averages, an upper bound. Neighbours are counted within 1.32 times the cation's usual distance to its three nearest anions, and their means are over the cations. The mean bond length averages each kind of bond's median. The formation energy is from the elements' crystals and molecules, whose runs had their own cutoff and k-meshes, with no correction. The electrons' responses are plain r²SCAN's. The spectrum is of independent electrons on a finer mesh, with the empty bands raised by HSE06's shift. Tauc's line is fitted where α is 30,000 to 200,000 per cm, and no gap is given where it ends well below the cells' lowest transitions. The index is at 633 nm, from ε∞ in a finite field, with that spectrum's dispersion.", "check_against_measurements": {"summary": "Against measurements on dense films and bulk glasses of oxides and oxynitrides, this method's mean error, and its root-mean-square error in a change, were: density 1% low and 5% (45 cases); Young's modulus 18% low and 21% (29 cases); index 1% high and 3% (34 cases); dielectric constant κ 3% low and 37% (76 cases); Tauc gap 13% low and 23% (31 cases, and 1 with no value). Over amorphous materials of all sorts, they were 1% high and 2% for 50 bond lengths, and 1% high and 13% for 53 coordination numbers. No formation energy or thermal conductivity was compared.", "properties": {"density": {"bar": "met", "least_change_taken_as_resolved": "12%"}, "Young's modulus": {"bar": "missed, with an error in a change of 21% (23% among films), against a bar of 11% and 64% for predicting no change", "least_change_taken_as_resolved": "26%"}, "refractive index": {"bar": "missed, with an error in a change of 4.1% among films, against a bar of 3.5% and 19% for predicting no change", "least_change_taken_as_resolved": "7%"}, "dielectric constant κ": {"bar": "missed, with an error in a change of 37% (45% among films), against a bar of 15% and 90% for predicting no change", "least_change_taken_as_resolved": "57%"}, "Tauc gap": {"bar": "missed, with an error in a change of 23%, against a bar of 9% and 39% for predicting no change", "least_change_taken_as_resolved": "26%"}, "mean bond length": {"bar": "missed, with an error in a change of 2.7% among films, against a bar of 2% and 22% for predicting no change", "least_change_taken_as_resolved": "4%"}, "mean coordination number": {"bar": "missed, with an error in a change of 13% (15% among films), against a bar of 10% and 69% for predicting no change", "least_change_taken_as_resolved": "17%"}}}, "known_limit": "In the comparison with measurements, five of nine films with much La or Zr had a calculated κ of 1.6 to 1.8 times the measured one, though two of LaLuO₃ had a third too little. So a rise in κ that comes from adding either may not be real.", "atoms_in_the_cell": {"O": 64, "Y": 8, "Zr": 26}, "density_g_per_cm3": 5.393, "youngs_modulus_gpa": 136.809, "mean_coordination": 6.471, "mean_bond_length_angstrom": 2.181, "formation_energy_ev_per_atom": -3.722, "bulk_modulus_gpa": 123.44, "shear_modulus_gpa": 52.007, "failures": [], "structure_from_the_learned_potential": {"cubic_cell_side_angstrom": 10.829, "positions_angstrom": {"O": [[5.48, 0.026, 7.764], [0.893, 6.632, 0.464], [10.283, 1.08, 0.92], [3.385, 8.045, 10.148], [1.392, 8.371, 2.265], [8.983, 6.251, 9.193], [3.695, 5.137, 10.125], [2.139, 10.495, 0.927], [10.497, 9.25, 7.136], [7.383, 9.185, 0.294], [2.55, 1.584, 5.872], [8.206, 8.323, 5.822], [8.031, 2.326, 4.647], [8.898, 6.407, 0.867], [6.129, 5.072, 6.354], [5.236, 5.937, 4.135], [0.867, 4.103, 6.182], [10.569, 3.871, 0.437], [10.635, 3.258, 3.836], [5.085, 1.407, 2.057], [6.302, 6.452, 1.023], [9.371, 10.733, 4.735], [1.894, 1.842, 8.585], [8.301, 2.883, 1.986], [4.285, 10.311, 4.68], [1.374, 4.493, 8.769], [0.133, 6.8, 5.935], [9.605, 3.787, 8.787], [6.275, 6.115, 9.09], [4.85, 0.243, 10.216], [3.333, 10.101, 7.092], [2.804, 4.123, 3.603], [4.529, 2.354, 7.669], [8.1, 5.561, 3.68], [5.579, 8.018, 6.128], [5.507, 8.487, 8.823], [3.623, 4.926, 7.444], [7.4, 0.328, 2.673], [1.762, 10.125, 9.335], [8.172, 8.474, 8.646], [6.657, 8.015, 3.577], [2.506, 2.657, 0.145], [6.822, 10.777, 5.594], [3.07, 7.505, 7.514], [10.483, 1.569, 6.492], [3.588, 6.05, 1.858], [9.306, 8.722, 3.111], [3.503, 7.994, 3.656], [7.495, 1.093, 10.504], [8.594, 5.819, 6.501], [10.341, 1.352, 9.325], [7.385, 2.515, 7.631], [2.803, 6.206, 5.286], [5.084, 2.98, 10.08], [10.39, 8.887, 0.133], [1.755, 9.437, 5.127], [7.709, 4.13, 10.578], [1.294, 1.081, 3.355], [5.084, 2.634, 4.853], [0.526, 6.867, 8.504], [4.819, 9.296, 1.754], [5.923, 3.996, 2.35], [8.079, 0.022, 7.923], [0.2, 6.258, 3.272]], "Y": [[10.595, 8.803, 4.93], [2.747, 10.162, 3.037], [9.775, 1.445, 3.046], [9.947, 5.05, 4.803], [4.031, 3.886, 1.206], [8.996, 10.301, 9.889], [1.247, 10.751, 7.147], [7.596, 4.654, 8.164]], "Zr": [[6.979, 6.567, 5.16], [8.447, 1.207, 6.279], [5.119, 7.391, 2.397], [7.663, 9.694, 4.052], [9.637, 7.421, 7.538], [0.274, 2.889, 7.887], [4.471, 0.938, 6.061], [6.807, 9.302, 7.313], [1.607, 8.648, 0.114], [3.602, 8.473, 5.687], [9.124, 2.637, 10.711], [10.249, 7.562, 1.816], [6.481, 2.278, 3.263], [3.94, 9.763, 9.015], [1.283, 1.118, 10.637], [1.687, 5.911, 7.096], [4.328, 6.58, 8.933], [1.609, 2.702, 4.45], [7.64, 4.848, 1.677], [10.723, 5.437, 10.041], [7.472, 7.292, 10.302], [6.091, 1.633, 8.971], [6.024, 10.722, 1.027], [4.462, 4.611, 5.42], [3.356, 3.379, 8.993], [2.261, 6.359, 3.28]]}}, "structure_relaxed_by_dft": {"cubic_cell_side_angstrom": 10.814, "positions_angstrom": {"O": [[5.47, 0.016, 7.746], [0.898, 6.616, 0.477], [10.249, 1.041, 0.895], [3.388, 8.029, 10.146], [1.379, 8.368, 2.254], [8.966, 6.25, 9.188], [3.705, 5.123, 10.108], [2.142, 10.476, 0.913], [10.469, 9.249, 7.125], [7.372, 9.19, 0.296], [2.544, 1.556, 5.854], [8.189, 8.311, 5.816], [8.021, 2.347, 4.66], [8.896, 6.39, 0.865], [6.115, 5.047, 6.346], [5.213, 5.934, 4.134], [0.874, 4.1, 6.177], [10.559, 3.853, 0.449], [10.605, 3.245, 3.829], [5.077, 1.455, 2.024], [6.302, 6.445, 1.023], [9.349, 10.718, 4.735], [1.898, 1.827, 8.563], [8.294, 2.88, 1.984], [4.29, 10.281, 4.654], [1.38, 4.485, 8.766], [0.125, 6.788, 5.941], [9.598, 3.801, 8.777], [6.267, 6.11, 9.077], [4.848, 0.247, 10.191], [3.336, 10.078, 7.069], [2.795, 4.134, 3.674], [4.519, 2.335, 7.652], [8.094, 5.573, 3.68], [5.561, 8.002, 6.136], [5.511, 8.479, 8.83], [3.615, 4.918, 7.431], [7.378, 0.339, 2.674], [1.761, 10.1, 9.314], [8.162, 8.474, 8.635], [6.643, 8.0, 3.573], [2.529, 2.641, 0.132], [6.805, 10.77, 5.591], [3.053, 7.508, 7.518], [10.484, 1.585, 6.463], [3.592, 6.014, 1.856], [9.283, 8.729, 3.102], [3.489, 7.974, 3.635], [7.484, 1.106, 10.494], [8.575, 5.81, 6.498], [10.323, 1.36, 9.295], [7.385, 2.517, 7.615], [2.794, 6.23, 5.29], [5.109, 2.986, 10.049], [10.358, 8.853, 0.122], [1.747, 9.422, 5.12], [7.7, 4.132, 10.561], [1.278, 1.071, 3.337], [5.07, 2.624, 4.841], [0.529, 6.871, 8.514], [4.81, 9.295, 1.752], [5.936, 4.018, 2.379], [8.053, 0.039, 7.928], [0.189, 6.263, 3.287]], "Y": [[10.573, 8.78, 4.921], [2.734, 10.141, 3.024], [9.762, 1.423, 3.027], [9.924, 5.03, 4.805], [4.082, 3.853, 1.178], [9.003, 10.3, 9.883], [1.251, 10.737, 7.118], [7.574, 4.646, 8.153]], "Zr": [[6.959, 6.546, 5.161], [8.446, 1.202, 6.27], [5.105, 7.38, 2.392], [7.641, 9.675, 4.042], [9.619, 7.415, 7.536], [0.282, 2.886, 7.884], [4.478, 0.923, 6.036], [6.8, 9.285, 7.304], [1.596, 8.624, 0.1], [3.587, 8.444, 5.673], [9.102, 2.631, 10.691], [10.231, 7.553, 1.823], [6.475, 2.287, 3.268], [3.932, 9.749, 8.997], [1.287, 1.113, 10.619], [1.68, 5.91, 7.094], [4.323, 6.574, 8.922], [1.587, 2.688, 4.458], [7.65, 4.846, 1.678], [10.707, 5.426, 10.035], [7.457, 7.289, 10.288], [6.097, 1.618, 8.942], [6.019, 10.719, 1.019], [4.434, 4.605, 5.41], [3.359, 3.368, 8.977], [2.255, 6.331, 3.266]]}}, "run_times": ["melt and quench on the learned potential PET-MAD-S 1.6 (with VASP's single points, to correct its pressure), 6 runs (98 atoms): 3,206 to 6,811 s each on 4 vCPUs (Intel Xeon).", "r²SCAN+rVV10 relaxation in VASP, 6 runs (98 atoms): 372 to 3,156 s each on 16 vCPUs (AMD EPYC, Intel Xeon).", "r²SCAN response to a field in VASP, 4 runs (98 atoms): 1,116 to 2,721 s each on 16 vCPUs (AMD EPYC, Intel Xeon).", "r²SCAN+rVV10 force constants in VASP, 4 runs (98 atoms): 499 to 689 s each on 16 vCPUs (AMD EPYC, Intel Xeon).", "r²SCAN+rVV10 elastic constants in VASP, 6 runs (98 atoms): 729 to 1,443 s each on 16 vCPUs (AMD EPYC, Intel Xeon).", "HSE06 levels in VASP, 4 runs (98 atoms): 281 to 346 s each on 16 vCPUs (AMD EPYC).", "r²SCAN optical spectrum in VASP, 4 runs (98 atoms): 535 to 1,282 s each on 16 vCPUs (AMD EPYC, Intel Xeon)."]}